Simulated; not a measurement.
{"formula": "HfMo2O8", "space_group": "P-3m1", "property": "infrared spectrum", "method": {"name": "r²SCAN+rVV10, from the harmonic vibrations at Γ and the Born charges, with the response to a field in r²SCAN", "program": "dft", "known_error": "In our tests of r²SCAN on 200 measured infrared and Raman lines of 41 crystals, half of the frequencies were within 1.6% and nine in ten within 7%, soft ones worst, but no intensity was compared with a measurement."}, "notes": ["By symmetry, the optical modes are 4A1g + 5Eg, seen in Raman spectra alone; 4A2u + 5Eu, seen in infrared spectra alone; and A1u + A2g, seen in neither.", "Only a few kinds of bond are examined in naming a mode's motion, so it may also stretch others.", "The lines are at their harmonic, transverse frequencies. Stability away from Γ wasn't calculated. Intensities are areas, averaged over directions and for a mole of the formula as it's written. A relative one has the largest as 100, and is null where symmetry forbids the line. Brackets give the direction of the field that is absorbed. Only the main shares of the kinetic energy are given.", "The values leave out spin–orbit coupling.", "The remaining notes are on the crystal's structure and ground state.", "In a wide-gap oxide of Ti, V, Nb, Ta, Mo or W, the gap in r²SCAN+rVV10 is typically 0 to 15% below the measured edge of absorption, by our tests."], "caution": "Some of these results are doubtful; see the notes after them.", "structure": {"cell": {"a": 5.878, "c": 5.637}, "sites": [["Hf", "1a", 0, 0, 0], ["Mo", "2d", "1/3", "2/3", 0.3065], ["O", "2d", "1/3", "2/3", 0.6082], ["O", "6i", 0.1669, 0.8331, 0.2066]], "relaxed_in": "r²SCAN+rVV10", "starting_structure": "a calculated one from the Open Quantum Materials Database"}, "values": {"infrared_active_lines": 9, "strongest_line_cm-1": 769, "its_intensity_km_per_mol": 9378, "total_intensity_km_per_mol": 13665, "highest_polar_longitudinal_frequency_cm-1": 1018, "lines": [{"frequency_cm-1": 13, "symmetry": "Eg", "relative_intensity": null, "raman_active": true, "kinetic_energy": "O 87%", "motion": "turns MoO₄ groups"}, {"frequency_cm-1": 102, "symmetry": "A2g", "relative_intensity": null, "raman_active": false, "kinetic_energy": "O 100%", "motion": "turns MoO₄ groups"}, {"frequency_cm-1": 134, "symmetry": "Eu (⊥ c)", "relative_intensity": 1, "raman_active": false, "kinetic_energy": "O 85%", "motion": "turns MoO₄ groups"}, {"frequency_cm-1": 165, "symmetry": "A1u", "relative_intensity": null, "raman_active": false, "kinetic_energy": "O 100%", "motion": "turns MoO₄ groups"}, {"frequency_cm-1": 171, "symmetry": "Eg", "relative_intensity": null, "raman_active": true, "kinetic_energy": "O 58%, Mo 42%", "motion": "shifts MoO₄ groups"}, {"frequency_cm-1": 177, "symmetry": "A1g", "relative_intensity": null, "raman_active": true, "kinetic_energy": "Mo 77%, O 23%", "motion": "shifts MoO₄ groups"}, {"frequency_cm-1": 185, "symmetry": "Eu (⊥ c)", "relative_intensity": 14, "raman_active": false, "kinetic_energy": "Hf 51%, O 43%"}, {"frequency_cm-1": 202, "symmetry": "A2u (∥ c)", "relative_intensity": 1, "raman_active": false, "kinetic_energy": "Hf 57%, Mo 34%"}, {"frequency_cm-1": 290, "symmetry": "Eu (⊥ c)", "relative_intensity": 1, "raman_active": false, "kinetic_energy": "O 92%", "motion": "bends MoO₄ groups"}, {"frequency_cm-1": 303, "symmetry": "A2u (∥ c)", "relative_intensity": 4, "raman_active": false, "kinetic_energy": "O 85%", "motion": "bends MoO₄ groups"}, {"frequency_cm-1": 329, "symmetry": "Eg", "relative_intensity": null, "raman_active": true, "kinetic_energy": "O 100%", "motion": "bends MoO₄ groups"}, {"frequency_cm-1": 348, "symmetry": "Eu (⊥ c)", "relative_intensity": 1, "raman_active": false, "kinetic_energy": "O 74%, Mo 21%", "motion": "bends MoO₄ groups"}, {"frequency_cm-1": 348, "symmetry": "A1g", "relative_intensity": null, "raman_active": true, "kinetic_energy": "O 95%", "motion": "bends MoO₄ groups"}, {"frequency_cm-1": 366, "symmetry": "Eg", "relative_intensity": null, "raman_active": true, "kinetic_energy": "O 72%, Mo 28%", "motion": "bends MoO₄ groups"}, {"frequency_cm-1": 769, "symmetry": "Eu (⊥ c)", "relative_intensity": 100, "raman_active": false, "kinetic_energy": "O 80%, Mo 20%", "motion": "stretches Mo–O antisymmetrically"}, {"frequency_cm-1": 791, "symmetry": "Eg", "relative_intensity": null, "raman_active": true, "kinetic_energy": "O 83%, Mo 17%", "motion": "stretches Mo–O antisymmetrically"}, {"frequency_cm-1": 896, "symmetry": "A2u (∥ c)", "relative_intensity": 23, "raman_active": false, "kinetic_energy": "O 88%", "motion": "stretches Mo–O"}, {"frequency_cm-1": 962, "symmetry": "A1g", "relative_intensity": null, "raman_active": true, "kinetic_energy": "O 82%, Mo 18%", "motion": "stretches Mo–O antisymmetrically"}, {"frequency_cm-1": 1004, "symmetry": "A2u (∥ c)", "relative_intensity": 0, "raman_active": false, "kinetic_energy": "O 93%", "motion": "stretches Mo–O"}, {"frequency_cm-1": 1026, "symmetry": "A1g", "relative_intensity": null, "raman_active": true, "kinetic_energy": "O 100%", "motion": "stretches Mo–O symmetrically"}]}, "ground_state": {"method": "r²SCAN+rVV10", "program": "dft", "energy_above_hull_meV_per_atom": 27, "magnetic_order": "none"}, "notes_on_the_results": {"notes": ["The Born charges, as means over directions and each element's atoms, are 7.27 for Hf, 4.55 for Mo and −2.05 for O. A line's dipole needn't follow from the mean Born charges, since their principal values run from −5.27 to −0.61 for O.", "The lowest vibration at Γ, at 13 cm⁻¹, is too near zero to tell whether the crystal would distort.", "The remaining notes are on the crystal's structure and ground state.", "The crystal lies 27 meV per atom above another structure of this formula, one from the Materials Project in space group C2/c."]}, "run_times": {"this_property": ["r²SCAN+rVV10 finite-difference Γ-point phonons with their ground state (11 atoms, 4×4×4 k-mesh): 27 s on 16 vCPUs (AMD EPYC).", "r²SCAN DFPT permittivity and Born charges with their ground state (11 atoms, 4×4×4 k-mesh, further k-points of its own for the field's response): 9 s on 16 vCPUs (AMD EPYC).", "Together these used 9.6 vCPU-minutes."]}}